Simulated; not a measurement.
{"defect": "a vacancy of O", "passivant": "2 F", "place": "2.6 Å into the amorphous In₃GaZn₂O₈ from interface 1, amorphous In₃GaZn₂O₈ under amorphous Al₂O₃", "stack": "amorphous Al₂O₃ on amorphous In₃GaZn₂O₈", "series": ["the passivants of one O vacancy (at O74, a vacancy of O) in a stack of amorphous Al₂O₃ on amorphous In₃GaZn₂O₈, by the passivant", "2 F at the O vacancy of amorphous In₃GaZn₂O₈ in a stack of amorphous Al₂O₃ on amorphous In₃GaZn₂O₈, by its depth at interface 1, amorphous In₃GaZn₂O₈ under amorphous Al₂O₃", "2 F, at the vacancy that O74 leaves in a stack of amorphous Al₂O₃ on amorphous InGa₃Zn₂O₈, and in stacks made from the same glass, by the channel's share of In among In and Ga"], "model": "The clean cell has 270 atoms and is 11.0 × 11.0 Å in the plane. It repeats 15 Å of amorphous In₃GaZn₂O₈ and 12 Å of amorphous Al₂O₃, with no vacuum. The periodic stack has 15 Å of amorphous In₃GaZn₂O₈ and 12 Å of amorphous Al₂O₃, with two abrupt interfaces and no hydrogen. Both glasses were melted and quenched together, with walls to keep their cations from mixing, on the learned potential NEP89, and then annealed on the learned potential PET-MAD, while a restraint kept the layers from polarising along the normal. This one was chosen from 8 that r²SCAN relaxed, by their energies, gaps, built-in fields and odd coordinations. It was quenched as InGaZnO₄, and In then replaced half of the Ga, evenly in depth and on the sites with more neighbours. r²SCAN aged it by keeping whichever of 882 local disturbances lowered it, and relaxed its atoms and its period at a fixed area. The glass rearranged on that replacement, with atoms moving by up to 2.1 Å, so a site may have other neighbours than in the InGaZnO₄ stack. It is one model of many possible local structures.", "method": "Plane-wave PAW DFT in our DFT code, with waves that fade out about a cutoff of 510 eV and end at 561, the one k-point (¼, ¼, ¼) and 0.01 eV of Gaussian smearing. The meta-GGA r²SCAN and the screened hybrid HSE06 each relaxed all the atoms, at a fixed lattice. The learned potential PET-MAD, which knows no charge, relaxed 54 starts of the bare defect and 60 with the passivant, and proposed their forms. Rough neutral single points, and then the relaxed states' orbitals, suggested which charges could be stable with the Fermi level between about -0.1 and 2.5 eV on HSE06's scale below. No charge past ±4 was tried, nor past ±2 in a cell that differs from the clean one only by an O atom or an added H. r²SCAN relaxed the likeliest forms, and any that were built by rule, with the charge +2, +1 or 0 when bare and +2, +1 or 0 with the passivant. In each charge that the bare defect or the passivated one held, it also relaxed any new form among the lowest two that another learned potential found from those forms and 32 or more distortions. For the bare and the passivated defect that search had two rounds, whose starts and forms are counted together, repeats included. The second had more and other distortions, and handed up to twice as many forms to r²SCAN. HSE06 relaxed the lowest of them, and further starts. Each charge's lowest state was then solved again with a free spin and a search for lower electronic states. A charge counts only if it stays at the defect, and its periodic images are removed by this study's own solution of Komsa and Pasquarello's model for layered dielectrics. The single points are only of the charges that HSE06 holds. So small a cell can't show a shallow level. A layer's band edges are calculated apart, in the same functional on a k-mesh, and lined up by the potential at its inner atoms. They are the bulk material's, and lack a thin layer's confinement, though a monolayer's are those of the lone sheet. A crystal's have r²SCAN's shift from spin–orbit coupling, which nothing else has, and a glass's lie in the tails of its bands. No energy has vibrations or temperature.", "known_errors": "Against 10 measured activation energies of H₂'s reaction with dangling bonds and of the H's loss, with zero-point terms, HSE06 was 0.35 eV off on average (16% of their size). That missed our marks, but beat predicting no change between like cases. The others' mean misses were: HISS 0.36 eV (17%), r²SCAN 0.39 eV (18%). At the Si and Ge of a channel, its barriers counted from H₂ in the gas were on average 0.33 eV too low (21%), and its energies to free an H atom 0.48 eV too high (18%). Some of the measured barriers count from H₂ dissolved in the oxide, which could move that first error by 0.1 eV (6%) either way. Those are all in Si, SiGe, SiC or SiO₂, and no other material's, passivant's or step's energy was checked. r²SCAN's anharmonic X–H stretches were on average 2.6% from 12 measured ones, some of them on free surfaces. That failed our check, as it did no better between like cases than predicting no change. Against 10 measured levels of dangling bonds at Si and SiC under SiO₂, HSE06 was 0.58 eV off on average (28% of the gap). That failed our check, as it did no better between like cases than predicting no change. On Si its +1/0 levels were on average 0.31 eV too low (28%), and its 0/−1 levels 0.13 eV too high (12%). On SiC those of a C adatom over a second-layer C, which may not be the measured centre, were 2.01 eV too high (62%). Against 46 measured levels of main-group defects in bulk crystals, placed in the middle of such stacks' channels, HSE06 gave a value for 43, and was 0.13 eV off on average (7% of the gap). That missed our marks, but beat predicting no change between like cases. Against 24 measured levels of transition metals placed likewise, HSE06 was 0.18 eV off on average (13% of the gap). That passed our check. Against 9 measured levels in insulators, which are less surely assigned, HSE06 gave a value for 7, and was 0.54 eV off on average (8% of the insulator's calculated gap), mostly too low. That missed our marks, but beat predicting no change between like cases. Against 36 measured valence offsets at insulators, HSE06 was 0.73 eV off on average (36% of their size), mostly too low. That missed our marks, but beat predicting no change between like cases. HSE06's isotropic hyperfine couplings were a median of 22% from 9 measured ones. That missed our marks, but beat predicting no change between like cases. A 4×4 k-mesh moved r²SCAN's formation energies of seven defects by up to 0.03 eV (about 1%) in a stack on Si that is 12 Å wide, and a Si vacancy's by 0.18 eV (about 5%) in one of 11 Å. The search for forms had one round unless the method says two, and it can miss a lower one, above all in a glass. After one round, a harder search put some charge over 0.1 eV lower in r²SCAN in 18 of 70 random defects, by 0.55 eV on average (19% of those formation energies) and up to 1.3. After two, a third round did so in 8 of 50 others, by 0.47 eV on average (23% of those formation energies) and up to 1.0. A state with fewer than two unpaired electrons had our DFT code's light search for lower electronic states, and its standard one lowered none of 180 such states. In 139 defects, VASP's r²SCAN levels on the same structures differed by 0.02 eV on average (0.8% of the first layer's HSE06 gap). In 73 cases drawn at random, a wider search from another seed found a passivated form over 0.1 eV lower in r²SCAN for 21, by up to 3.44 eV (74% of its binding energy). In 69 cases, VASP's r²SCAN binding energy on the same structures differed by 0.03 eV on average (0.5%).", "notes": ["The lone interstitial: In HSE06's charge −1 it brings the new bonds In30–F271, Zn54–F271 and O134–Al171.", "Where a charge has rebonded, that goes into its binding and reaction energies too.", "In HSE06 the valence band of amorphous Al₂O₃ reaches into the gap of amorphous In₃GaZn₂O₈, to 0.16 eV, so a level or a Fermi level under that lies in that band.", "Bare: In HSE06's charge +2 every held start rebonded, so that the defect left the site at which it was made, or spread into the glass. A level to a charge that stayed includes that rearrangement, which needn't be undone when the carrier returns.", "Bare: No vacancy was annealed. An ionic glass can close up around an ionised one, so charge +2 may reach lower forms, which would raise its levels. In two bulk cells of amorphous IGZO, anneals gained 0.5 to 0.9 eV, though much of that may have been the glass's own ageing.", "Bare: A level within about 1 eV of an edge of amorphous In₃GaZn₂O₈ may be that of a carrier which the glass traps by itself, beside the defect.", "With the passivant: Other charges were tried only in r²SCAN, which gave none that HSE06 took up. This cell can't show a shallow level."], "conventions": "Edges, levels and orbitals count from each functional's own valence edge of amorphous In₃GaZn₂O₈, where that layer comes nearest to the bare defect, though a lone interstitial inside that layer counts from the edge at its own place. A built-in field makes that edge vary with depth, which moves any energy that changes the charge. A binding energy is what it takes to remove the passivant, and a reaction energy is negative where passivation gives energy off. An energy at an edge or at mid-gap has the Fermi level there in amorphous In₃GaZn₂O₈, and each defect in its lowest held charge. Atoms keep their numbers in the clean stack, added ones follow those, and z runs across the layers. Each near atom is at its periodic image nearest the defect, so a bond may cross the cell's edge. An IAO charge is an atom's charge in our DFT code's intrinsic atomic orbitals.", "band_edges_eV": {"HSE06": {"amorphous In₃GaZn₂O₈": {"valence": 0.0, "conduction": 2.26}, "amorphous Al₂O₃": {"valence": 0.16, "conduction": 5.59}}, "HISS": {"amorphous In₃GaZn₂O₈": {"valence": 0.0, "conduction": 3.19}, "amorphous Al₂O₃": {"valence": 0.07, "conduction": 6.57}}, "TASK": {"amorphous In₃GaZn₂O₈": {"valence": 0.0, "conduction": 2.07}, "amorphous Al₂O₃": {"valence": 0.04, "conduction": 6.16}}, "r²SCAN": {"amorphous In₃GaZn₂O₈": {"valence": 0.0, "conduction": 1.18}, "amorphous Al₂O₃": {"valence": 0.15, "conduction": 4.52}}}, "binding_energy_eV": {"against 2 free F atoms": {"with both in charge 0": {"HSE06": 8.98, "HISS": 9.32, "r²SCAN": 9.63}, "at the valence edge": {"HSE06": 4.77, "HISS": 3.97, "r²SCAN": 7.25}, "at mid-gap": {"HSE06": 7.03, "HISS": 7.15, "r²SCAN": 8.43}, "at the conduction edge": {"HSE06": 8.98, "HISS": 9.32, "r²SCAN": 9.61}}, "against 2 separate atoms of interstitial F, as found at one place 5.9 Å into the amorphous In₃GaZn₂O₈": {"at the valence edge, where HSE06 gives that the charge −1": {"HSE06": 1.98, "r²SCAN": 1.93}, "at mid-gap, where HSE06 gives that the charge −1": {"HSE06": 1.98, "r²SCAN": 1.93}, "at the conduction edge, where HSE06 gives that the charge −1": {"HSE06": 1.67, "r²SCAN": 1.93}}}, "reaction_energy_at_mid-gap_eV": {"exchanging atoms with F₂ molecules": {"HSE06": -5.48, "HISS": -5.86, "r²SCAN": -6.72}}, "effect on the gap of amorphous In₃GaZn₂O₈": {"bare, it has a deep level in the gap, with a charge that has rebonded; with the passivant, it is neutral across the gap": ["HSE06", "HISS"], "bare, it has the charge +2 across the gap, as a fixed charge or an ionised donor; with the passivant, it is neutral across the gap": ["r²SCAN"]}, "lowest_held_charges_as_the_Fermi_level_rises_through_that_gap": {"bare": {"HSE06": ["+2", "0"], "HISS": ["+2", "0"], "TASK": ["+2", "0"], "r²SCAN": ["+2"]}, "passivated": {"HSE06": ["0"], "HISS": ["0"], "r²SCAN": ["0"]}}, "charge_transition_levels_eV": {"bare": {"+2/+1, which are never the lowest together in HSE06": {"HSE06": 2.2, "HISS": 2.74, "TASK": 1.32, "r²SCAN": 1.26}, "+2/0": {"HSE06": 2.11, "HISS": 2.68, "TASK": 1.3, "r²SCAN": 1.19}, "+1/0, which are never the lowest together in HSE06": {"HSE06": 2.02, "HISS": 2.62, "TASK": 1.27, "r²SCAN": 1.12}}, "passivated": "No deep level was found."}, "agreement_of_the_functionals": {"spread_of_the_binding_energy_at_mid-gap": "1.40 eV, or 20% of HSE06's binding energy", "all_give_the_reaction_with_the_elements_one_sign": true, "all_give_one_effect_on_the_gap": false}, "bare_at_mid-gap_in_HSE06": [{"charge": "+2", "net_spin_moment_mu_B": 0, "atoms": [{"atom": "In12", "bonds_angstrom": {"O268": 2.103, "O119": 2.113, "O83": 2.123, "O253": 2.123, "O259": 2.124}, "iao_charge": 1.29, "iao_charge_in_the_clean_stack": 1.26}, {"atom": "Zn44", "bonds_angstrom": {"O138": 1.914, "O193": 1.919, "O264": 1.994, "O104": 2.014}, "bond_angles_degrees": [88.1, 89.3, 94.6, 107.5, 139.7, 149.4], "iao_charge": 1.52, "iao_charge_in_the_clean_stack": 1.52}, {"atom": "In3", "bonds_angstrom": {"O268": 2.028, "O138": 2.042, "O103": 2.116, "O266": 2.17, "O132": 2.192}, "iao_charge": 1.18, "iao_charge_in_the_clean_stack": 1.16}, {"atom": "In10", "bonds_angstrom": {"O132": 2.037, "O245": 2.125, "O129": 2.137, "O81": 2.137, "O263": 2.184}, "iao_charge": 1.15, "iao_charge_in_the_clean_stack": 1.1}, {"atom": "O104", "bonds_angstrom": {"Zn44": 2.014, "In39": 2.037, "In38": 2.064}, "bond_angles_degrees": [103.9, 117.9, 132.7], "iao_charge": -0.98, "iao_charge_in_the_clean_stack": -0.91}, {"atom": "Ga18", "bonds_angstrom": {"O246": 1.792, "O78": 1.886, "O129": 1.895, "O85": 1.911}, "bond_angles_degrees": [91.1, 91.7, 93.5, 101.8, 104.7, 162.0], "iao_charge": 1.07, "iao_charge_in_the_clean_stack": 1.06}, {"atom": "O253", "bonds_angstrom": {"Ga8": 1.877, "Zn53": 1.915, "In12": 2.123}, "bond_angles_degrees": [97.6, 107.9, 122.9], "iao_charge": -0.93, "iao_charge_in_the_clean_stack": -0.9}, {"atom": "In24", "bonds_angstrom": {"O195": 1.986, "O91": 2.06, "O263": 2.082, "O248": 2.16}, "bond_angles_degrees": [96.4, 100.6, 103.4, 107.0, 115.8, 128.6], "iao_charge": 1.18, "iao_charge_in_the_clean_stack": 1.16}], "distances_across_the_defect_angstrom": {"Zn44–In3": 3.46, "In12–In3": 3.47, "Zn44–In10": 3.93, "In3–In10": 3.98, "In12–Zn44": 4.19, "In12–In10": 4.57}, "new_bonds_angstrom": {"In3–O132": 2.19, "In10–O245": 2.13, "In12–O253": 2.12, "Ga18–O129": 1.89, "In39–O104": 2.04, "Zn44–O104": 2.01, "Al170–O222": 2.23}, "broken_bonds_angstrom": {"In10–O104": 3.7, "Ga18–O253": 2.97, "In24–O132": 3.73, "In29–O104": 3.31, "In36–O245": 3.32, "Zn41–O132": 2.67, "O97–Al187": 2.47, "Al165–O222": 2.73}, "largest_move_of_a_host_atom_angstrom": {"within 5 Å": 1.46, "beyond": 0.44}, "included_correction_for_periodic_images_eV": 0.07}], "passivated_in_HSE06": [{"charge": "0", "net_spin_moment_mu_B": 0, "atoms": [{"atom": "F271", "bonds_angstrom": {"In12": 2.115, "In3": 2.361}, "bond_angles_degrees": [92.6], "iao_charge": -0.53}, {"atom": "F272", "bonds_angstrom": {"Zn44": 2.012, "In39": 2.115}, "bond_angles_degrees": [127.7], "iao_charge": -0.62}, {"atom": "In12", "bonds_angstrom": {"O83": 2.047, "O268": 2.097, "O119": 2.101, "F271": 2.115, "O259": 2.125}, "iao_charge": 1.35, "iao_charge_in_the_clean_stack": 1.26}, {"atom": "Zn44", "bonds_angstrom": {"O138": 1.888, "O193": 1.9, "F272": 2.012, "O104": 2.119}, "bond_angles_degrees": [87.6, 94.7, 97.1, 107.5, 108.3, 146.6], "iao_charge": 1.53, "iao_charge_in_the_clean_stack": 1.52}, {"atom": "In3", "bonds_angstrom": {"O268": 2.003, "O138": 2.024, "O103": 2.086, "O266": 2.126, "F271": 2.361}, "iao_charge": 1.23, "iao_charge_in_the_clean_stack": 1.16}, {"atom": "In10", "bonds_angstrom": {"O129": 2.063, "O104": 2.109, "O81": 2.136, "O263": 2.164, "O132": 2.243}, "iao_charge": 1.13, "iao_charge_in_the_clean_stack": 1.1}, {"atom": "O264", "bonds_angstrom": {"Al178": 1.753, "In14": 2.094, "Ga11": 2.187}, "bond_angles_degrees": [87.3, 109.3, 163.1], "iao_charge": -0.92, "iao_charge_in_the_clean_stack": -1.0}, {"atom": "O134", "bonds_angstrom": {"Al149": 1.768, "Al182": 1.791, "Al171": 2.087}, "bond_angles_degrees": [89.9, 116.3, 128.2], "iao_charge": -0.89, "iao_charge_in_the_clean_stack": -0.89}], "distances_across_the_defect_angstrom": {"In12–In3": 3.24, "Zn44–In10": 3.4, "Zn44–In3": 3.43, "In3–In10": 3.93, "In12–Zn44": 3.97, "In12–In10": 4.43}, "new_bonds_angstrom": {"In3–F271": 2.36, "Ga11–O264": 2.19, "In12–F271": 2.11, "In39–F272": 2.12, "Zn44–O104": 2.12, "Zn44–F272": 2.01, "O134–Al171": 2.09}, "broken_bonds_angstrom": {"Zn44–O264": 2.46, "O134–Al179": 2.59}, "largest_move_of_a_host_atom_angstrom": {"within 5 Å": 0.65}, "included_correction_for_periodic_images_eV": 0.0, "near_atoms_angstrom": {"Zn44": [0.93, 0.58, 0.3], "F271": [-1.62, -0.41, -0.13], "O138": [0.91, -1.23, 0.83], "O104": [0.88, 0.25, -1.79], "O193": [0.26, 2.33, 0.62], "In3": [-0.6, -2.49, 0.34], "In10": [-1.14, 0.29, -2.39], "F272": [2.93, 0.69, 0.16], "O264": [1.39, 0.88, 2.7], "In12": [-2.65, -0.39, 1.72], "In14": [2.03, -1.11, 2.57], "O268": [-1.71, -2.25, 1.99], "O132": [-0.69, -1.86, -2.88], "O266": [0.94, -3.31, -0.87], "O129": [-1.84, 2.21, -2.12], "Ga11": [0.88, 2.95, 2.22], "O81": [-3.22, -0.2, -2.28], "O103": [-1.85, -3.5, -0.98], "Zn53": [-3.6, 1.58, -1.4], "O259": [-1.97, -0.42, 3.73], "Zn41": [-2.78, -2.35, -2.27], "O70": [2.82, 3.12, -1.11], "O84": [3.54, -2.08, 1.44], "In39": [4.08, 1.36, -1.49], "O263": [-0.67, 0.42, -4.5], "O83": [-3.67, 1.17, 2.56], "Al178": [1.17, 1.3, 4.39], "O119": [-4.48, -1.42, 1.77], "Ga7": [4.84, -0.77, 1.22], "O102": [5.14, -0.32, -0.56], "O225": [4.4, 0.17, 2.79], "O117": [4.99, 2.66, 1.29], "Al182": [3.89, -3.87, 3.98], "Al149": [-5.04, 5.42, 2.24], "O134": [4.56, -5.38, 3.3], "Al171": [4.75, 4.85, 5.23]}}], "higher_forms_with_the_passivant": {"charge 0": {"HSE06": [{"eV_higher": 0.16, "net_spin_moment_mu_B": 0, "new_bonds_angstrom": {"In3–F271": 2.35, "Ga11–O264": 2.17, "In12–F271": 2.1, "In38–F272": 2.26, "In39–F272": 2.09, "Zn44–O104": 2.06, "O134–Al171": 2.09}, "broken_bonds_angstrom": {"In38–O132": 2.77, "Zn44–O264": 2.59, "O134–Al179": 2.57}}], "r²SCAN": [{"eV_higher": 0.12, "net_spin_moment_mu_B": 0, "new_bonds_angstrom": {"In3–F271": 2.36, "In10–F271": 2.4, "In12–F271": 2.1, "In38–F272": 2.24, "In39–F272": 2.1}, "broken_bonds_angstrom": {"In38–O132": 2.76}}, {"eV_higher": 0.42, "net_spin_moment_mu_B": 0, "new_bonds_angstrom": {"In3–F272": 2.25, "In10–F272": 2.32, "In12–F271": 2.03, "In12–F272": 2.23, "Zn44–F271": 1.97}}, {"eV_higher": 0.64, "net_spin_moment_mu_B": 0, "new_bonds_angstrom": {"In3–F272": 2.25, "In12–F271": 2.14, "In12–F272": 2.16, "Zn41–F272": 2.11, "Zn44–F271": 2.04}}]}}, "charges_tried_and_not_held_with_the_passivant": {"r²SCAN": {"+2": "a hole lay in the stack's own filled states, wholly or in part", "+1": "a hole lay in the stack's own filled states, wholly or in part"}}, "run_times": ["r²SCAN relaxation in our DFT code, 71 runs (269 to 271 atoms): 64 to 851 s each on 16 vCPUs (AMD EPYC, Intel Xeon).", "search of the defect's forms with the learned potential PET-MAD, 6 runs (269 to 271 atoms): 210 to 607 s each on 16 vCPUs (AMD EPYC, Intel Xeon).", "r²SCAN single point with a search for lower states in our DFT code, 7 runs (269 to 271 atoms): 129 to 388 s each on 16 vCPUs (AMD EPYC, Intel Xeon).", "r²SCAN rough single points on the proposed forms in our DFT code, 14 runs (269 to 271 atoms): 50 to 177 s each on 16 vCPUs (AMD EPYC, Intel Xeon).", "relaxations with a learned potential, and not DFT, 10 runs (269 to 271 atoms): 8 to 21 s each on one shared H100.", "HSE06 relaxation in our DFT code, 7 runs (269 to 271 atoms): 19 to 38 s each on one H200.", "HSE06 single point with a search for lower states in our DFT code (270 atoms): 598 s on 32 vCPUs (AMD EPYC).", "HSE06 relaxation in our DFT code, 2 runs (269 atoms): 19 to 33 s each on one H100.", "HSE06 single point with a search for lower states in our DFT code, 5 runs (269 to 271 atoms): 35 to 45 s each on one H200.", "HISS single point with a search for lower states in our DFT code, 4 runs (269 to 271 atoms): 53 to 69 s each on one H200.", "HISS single point with a search for lower states in our DFT code (270 atoms): 909 s on 32 vCPUs (Intel Xeon).", "TASK single point with a search for lower states in our DFT code, 4 runs (269 to 270 atoms): 136 to 276 s each on 16 vCPUs (AMD EPYC, Intel Xeon).", "HSE06 relaxation in our DFT code (271 atoms): 594 s on 16 vCPUs (AMD EPYC)."]}